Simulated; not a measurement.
{"formula": "RbGaCr2O8", "space_group": "C2/m", "property": "point defect", "of": {"defect": "Cr on Ga's site"}, "method": {"name": "HSE06 supercell at one k-point, with the atoms held where r²SCAN left them after a search in PBEsol, and corrected for its size", "program": "VASP 6.6.1, with our DFT code for the band gap and the permittivities, and pydefect 0.10.1 for the correction"}, "notes": ["Charges from +3 to −1 were calculated, in a supercell of 48 atoms whose images lie 9.7 Å apart. There, at one mean-value k-point, away from Γ, VASP relaxed 26 defect structures with PBEsol, and then, with r²SCAN, the best at each charge that the defect held. A relaxation stops, often at its first step in the second functional, once it is predicted to gain under 4 meV more in the first or 8 meV in the second, and that gain is counted. One that runs out of steps may have up to 50 meV left. The size correction (after Kumagai and Oba) uses a static permittivity of 5.4 to 9.1 by axis.", "Only the nearest neighbours are listed, so longer bonds may be left out.", "The remaining notes are on the crystal's structure and ground state.", "In a chromate or an alkali metal's vanadate, the gap in r²SCAN can be too wide, as four were by 15 to 23% in our tests."], "caution": "Some of these results are doubtful; see the notes after them.", "values": {"host_band_gap_eV": 3.76, "stable_charges": [1, 0, -1], "further_charges_may_be_stable": true, "transition_levels": [{"charges": "+1/0", "above_valence_band_eV": 1.08, "below_conduction_band_eV": 2.68}, {"charges": "0/-1", "above_valence_band_eV": 3.74, "below_conduction_band_eV": 0.02}]}, "structure": {"cell": {"a": 8.59, "b": 5.442, "c": 8.035, "beta": 95.94}, "sites": [["Rb", "2a", 0, 0, 0], ["Ga", "2c", 0, 0, 0.5], ["Cr", "4i", 0.3771, 0, 0.695], ["O", "4i", 0.2278, 0, 0.5518], ["O", "4i", 0.3231, 0, 0.8794], ["O", "8j", 0.0159, 0.2491, 0.327]], "relaxed_in": "r²SCAN", "starting_structure": "a calculated one from the Materials Cloud three-dimensional crystals database, as copied in the data set Massive Atomic Diversity"}, "ground_state": {"method": "r²SCAN", "program": "our DFT code", "energy_above_hull_meV_per_atom": 0, "magnetic_order": "none"}, "notes_on_the_results": {"notes": ["VASP then ran HSE06 on six of the defect's structures and on the perfect cell, with the atoms held. Those are the states that were stable in r²SCAN or might become so, with any other spin that lay lowest in PBEsol but that neither of the two could hold, and the hybrid hasn't tested any other charge. The valence-band top is the perfect cell's highest level, moved by r²SCAN's step from its k-point to the true top, and the gap of 3.8 eV is HSE06's by our DFT code.", "As the Fermi level rises through the gap, the defect's charge goes from +1 to 0, then −1. (+1/0) lies 1.08 eV above the valence-band top and 2.68 eV below the conduction-band bottom. (0/−1) lies 3.74 eV above the valence-band top and 0.02 eV below the conduction-band bottom.", "Counting from the valence-band top, the study from r²SCAN's energies, in the same gap, has (+2/+1) at 0.31 eV; (+1/0) at 1.35 eV.", "At a charge of +1, with two unpaired electrons and 81% of the atoms' spin on one Cr, it has 6 O at 1.87 to 1.91 Å, where Ga had 6 O at 1.96 Å. At a charge of 0, with three unpaired electrons and 81% of the atoms' spin on one Cr, it has 6 O at 1.92 Å, where Ga had 6 O at 1.96 Å. At a charge of −1, with two unpaired electrons and 66% of the atoms' spin on one Cr, it has 6 O at 1.90 to 1.93 Å, where Ga had 6 O at 1.96 Å.", "At a charge of +3 the run of a structure that isn't among the stable ones in r²SCAN didn't finish soundly, and is left out.", "At a charge of −1, HSE06 leaves a force of 2.6 eV/Å, net of any in the perfect cell, on an atom, so that state might gain up to some tenths of an eV by relaxing.", "At a charge of +1 at least one starting structure didn't settle, or rearranged the whole cell, and is left out. Where Cr has a partly filled d or f shell, its levels are less sure, since its structures and spins come from semilocal functionals, and a hybrid too can misplace such a shell. At a charge of +3 a state with two unpaired electrons lay lowest in PBEsol, but had some of its charge in a band. So the one that was kept, with no unpaired electrons, may be an excited state, and that charge more stable than it seems.", "The level (0/−1) lies so near the conduction-band bottom that the charge −1 may not be stable. In the study in r²SCAN, the last electron at a charge of −1 is bound hardly more deeply, if at all, than one that traps itself in the perfect crystal, which gains 0.55 eV with its self-interaction avoided. So it may belong or pass to the host, and that charge may not be stable. In such a compound of Cr, HSE06's gap may be too wide as well as too narrow, and the levels' depths err with it."], "on_the_method": {"known_error": "This sort of defect wasn't checked systematically, but donors' levels deeper than 0.1 eV were 0.3 eV from measured ones on average, and anion vacancies' 0.5 eV."}}, "run_times": {"this_property": ["Our DFT code, r²SCAN single point (12 atoms, 48 k-points): 9 s on 4 vCPUs (Intel Xeon).", "Our DFT code, HSE06 single point with band energies (12 atoms, 63 k-points, bands at 5 k-points): 86 s on 16 vCPUs (AMD EPYC).", "Our DFT code, r²SCAN single point with band energies (12 atoms, 108 k-points, bands at 4 k-points): 12 s on 4 vCPUs (Intel Xeon).", "Our DFT code, r²SCAN DFPT Γ-point phonons, permittivity and Born charges with their ground state (12 atoms, 96 k-points, further k-points of its own for the field's response): 29 s on 16 vCPUs (AMD EPYC).", "pydefect, finite-size charge corrections, 29 runs: 1 to 3 s each on 4 vCPUs (AMD EPYC), summing to 58 s.", "Its runs, timed or not, include those on the perfect crystal, and the semilocal search for the defect's structures."]}}